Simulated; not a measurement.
{"formula": "LaCuOS", "space_group": "P4/nmm", "property": "an insulator's band gap by Slater's half-occupation idea, a semilocal stand-in for GW", "method": {"name": "the DFT-1/2 method, starting from the crystal as relaxed in r²SCAN", "program": "VASP 6.6.1; Quantum ESPRESSO 7.5 for the free atoms' tabulated potentials", "run_in": "PBEsol-1/2", "in_general": "Ferreira, Marques and Teles's method (2008) adds to PBEsol the change in an atom's potential on losing half an electron, cut off to give the widest gap. It is self-consistent, without spin–orbit coupling. Against Tran and Blaha's measured gaps (2017), ours average 0.3 eV too wide for 32 semiconductors (at worst 1.0), and too narrow for five wide-gap oxides (0.5), seven wide-gap halides (1.0), and copper(I) oxide and halides (0.9). Quantum ESPRESSO's atomic code gives that change in the potential, and VASP the levels. Our own scripts trim the change, add it to the PAW data, choose the shells and radii, and find the band edges.", "caveats": ["The compounds of copper(I) that we compared with measurement have much Cu d at the top too. On average the gaps of three halides and an oxide came out 0.9 eV too narrow, and those of six chalcopyrites with S, Se or Te 0.3 eV.", "Its base functional and its rule for d shells were kept here partly because the alternatives overshot measured gaps further, and this crystal may have been among those compared."]}, "notes": ["In plain PBEsol, the valence top's projection on the atoms' orbitals is 58% Cu d and 36% S p. Half an electron was taken from each of Cu 3d and S 3p."], "values": {"band_gap_in_PBEsol-1/2_in_eV": 2.76, "excess_of_the_least_direct_gap_over_the_band_gap_in_PBEsol-1/2_in_eV": 0}, "structure": {"origin_choice": 2, "cell": {"a": 3.98, "c": 8.536}, "sites": [["La", "2c", 0.25, 0.25, 0.3515], ["Cu", "2a", 0.75, 0.25, 0], ["O", "2b", 0.75, 0.25, 0.5], ["S", "2c", 0.25, 0.25, 0.8419]], "relaxed_in": "r²SCAN", "starting_structure": "a measured one from the Crystallography Open Database"}, "notes_on_the_results": {"notes": ["Band gap in PBEsol-1/2, by VASP, on the structure that r²SCAN gave: 2.76 eV, direct, at Γ.", "The radii were scanned on a coarser k-mesh, where plain PBEsol gives a gap of 1.57 eV. With Cu 3d's potential cut off at 0.88, 1.03 and 1.21 Å, the gap is 2.71, 2.75 and 2.71 eV, against 2.17 without it, so 1.03 Å was taken. With S 3p's potential cut off at 1.56, 1.82 and 2.13 Å, the gap is 2.68, 2.75 and 2.68 eV, against 1.94 without it, so 1.82 Å was taken.", "With the correction, the projection is 55% Cu d and 33% S p at the valence top, and 33% La f, 22% La d, 20% Cu s and 14% Cu d at the conduction bottom. The compounds of copper(I) that we compared with measurement have much Cu d at the top too. On average the gaps of three halides and an oxide came out 0.9 eV too narrow, and those of six chalcopyrites with S, Se or Te 0.3 eV.", "Band gap in r²SCAN itself, by our DFT code in the ground state: 1.93 eV, direct, at Γ."]}, "run_times": {"this_calculation": ["VASP, PBEsol-1/2 ground state and band-edge search, with the coarser runs that choose the correction (8 atoms, 64 k-points): 3.4 min on 16 vCPUs (AMD EPYC)."]}}